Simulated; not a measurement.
{"formula": "Sc4GeSeS2", "space_group": "P2/m", "property": "Bader charges", "method": {"name": "r²SCAN, with Bader's analysis of the density", "program": "our DFT code", "known_error": "In our tests on over 100 crystals, our DFT code's and VASP's mean charges of an element differed by 0.01 e in the median, and by about 0.3 e at most, in perchlorates, where our DFT code's match a calculation with all the electrons."}, "notes": ["Sites are numbered by element in the order of the structure's list, and are given only where an element's atoms differ by 0.05 e or more.", "A Bader charge is not an oxidation state: in a salt it's usually smaller, and in an alloy it also counts how the atoms share the space.", "Our own script averages the atoms' charges, and gives any maximum of the density on a bond between two like atoms of a non-metal or metalloid to those atoms.", "Electrons between the atoms, as in an electride, count as an atom's unless the density has a maximum there."], "structure": {"cell": {"a": 6.548, "b": 3.775, "c": 6.592, "beta": 109.29}, "sites": [["Sc", "2m", 0.2615, 0, 0.7663], ["Sc", "2n", 0.252, 0.5, 0.2435], ["Ge", "1a", 0, 0, 0], ["Se", "1f", 0, 0.5, 0.5], ["S", "1e", 0.5, 0.5, 0], ["S", "1g", 0.5, 0, 0.5]], "relaxed_in": "r²SCAN", "starting_structure": "a calculated one from the Alexandria database"}, "values": {"mean_charges_e": {"Sc": 1.63, "Ge": -1.9, "Se": -1.45, "S": -1.58}, "charges_of_unlike_sites_e": {"S1": -1.62, "S2": -1.54}, "mean_basin_volumes_Å3": {"Sc": 11.1, "Ge": 29.1, "Se": 28.4, "S": 25.9}}, "ground_state": {"method": "r²SCAN", "program": "our DFT code", "energy_above_hull_meV_per_atom": 19, "magnetic_order": "none"}, "run_times": {"this_property": ["Our DFT code, r²SCAN single point with Bader charges (8 atoms, 616 k-points): 13 s on 16 vCPUs (AMD EPYC)."]}}